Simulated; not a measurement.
{"series": "Al(CH3)* → Al* + CH3* on CoAl(110)", "what_changes": "the layer that covers the face", "about": "These values are gathered from the members' own records, and the series may have further members that aren't given here. A pair of members is compared in the methods that have both. The methods disagree on it if two put it in opposite orders, each by more than any stated margin, and it's otherwise too close to tell if one is within that margin. Signs are counted likewise. A percentage is null where the mean size is within the margin. Agreement between methods doesn't show that they're right.", "quantities": [{"quantity": "the top above the reactants, in eV", "methods_and_checks": ["Plane-wave PAW DFT. rev-vdW-DF2 made the structures and vibrations, from starts that learned potentials proposed, and r²SCAN+rVV10, optB88-vdW and RPBE are single points on those structures. optB88-vdW is close kin to rev-vdW-DF2, so their agreement shows little. RPBE has no dispersion, so it binds large fragments too weakly, to the slab and to each other. A star marks what is adsorbed. Energies are electronic, with no zero-point energy unless they say so. PET-MAD ran with D3 dispersion. A covered cell keeps its whole layer, and no barrier to getting through that is counted. Against 15 barriers of small molecules on Ru, Rh, Ir and NiAl, derived from measurements (three are those of functionals that match molecular beams, one of them RPBE), the mean absolute error was 0.41 eV (46% of the mean size) in rev-vdW-DF2, 0.50 (55%) in r²SCAN+rVV10, 0.35 (39%) in optB88-vdW and 0.16 (18%) in RPBE. On average rev-vdW-DF2 put the 7 from the gas 0.56 eV (77%) too low, the 5 splittings on the surface 0.29 eV (31%) too low and the 3 recombinations 0.28 eV (22%) too high. In rev-vdW-DF2, 29 differences between them of over 0.2 eV (0.87 on average) were 58% off, and 86% had the right sign. So rev-vdW-DF2 missed our pass mark (0.2 eV and 25%, with differences under 50% off and 85% right in sign). RPBE met it. Trends between faces are barely tested. No measured case had a halogen, a precursor or a large ligand, or was on Mo or a silicide. That check is of clean faces. Among spectators only two values were checked, water's binding among O on Ru and CO's barrier to burning among O on Rh (with 0.44 of a layer, against the measured 0.5), and the mean absolute error was 0.18 eV (20% of the mean size) in rev-vdW-DF2, 0.33 (37%) in r²SCAN+rVV10, 0.18 (21%) in optB88-vdW and 0.27 (30%) in RPBE. These are too few for a pass."], "members": [{"member": "none", "rev-vdW-DF2": 1.29, "r²SCAN+rVV10": 1.38, "optB88-vdW": 1.37, "RPBE": 1.66}, {"member": "Al(CH3)*, 7 in the cell, or 7.7 a nm²", "note": "On the lowest proposed path DFT found no saddle, and its products relaxed straight back to the reactants. The path may rise further, so the barrier is a lower bound for it. Its own record lists doubts.", "r²SCAN+rVV10": 2.77, "optB88-vdW": 2.4, "RPBE": 1.99}]}]}